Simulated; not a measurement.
{"formula": "Bi4GeTe6S", "space_group": "P-3m1", "property": "Bader charges", "method": {"name": "r²SCAN+rVV10, with Bader's analysis of the density", "program": "our DFT code", "known_error": "In our tests on over 100 crystals, our DFT code's and VASP's mean charges of an element differed by 0.01 e in the median, and by about 0.3 e at most, in perchlorates, where our DFT code's match a calculation with all the electrons."}, "notes": ["Sites are numbered by element in the order of the structure's list, and are given only where an element's atoms differ by 0.05 e or more.", "A Bader charge is not an oxidation state: in a salt it's usually smaller, and in an alloy it also counts how the atoms share the space.", "Our own script averages the atoms' charges, and gives any maximum of the density on a bond between two like atoms of a non-metal or metalloid to those atoms.", "The values leave out spin–orbit coupling.", "The remaining notes are on the crystal's structure and ground state.", "Without spin–orbit coupling, the gap in r²SCAN+rVV10 of a compound of Pb, Bi or Po can be far wider than the real one, as it is in PbTe and Bi₂Te₃.", "With spin–orbit coupling a gap in r²SCAN+rVV10 is usually too narrow, so it needn't be nearer the real one than the gap without."], "values": {"mean_charges_e": {"Bi": 0.85, "Ge": 0.48, "Te": -0.48, "S": -1.0}, "charges_of_unlike_sites_e": {"Bi1": 0.75, "Bi2": 0.95, "Te1": -0.43, "Te2": -0.45, "Te3": -0.56}, "mean_basin_volumes_Å3": {"Bi": 26.3, "Ge": 20.2, "Te": 39.0, "S": 27.1}}, "structure": {"cell": {"a": 4.302, "c": 24.113}, "sites": [["Bi", "2d", "1/3", "2/3", 0.1562], ["Bi", "2d", "1/3", "2/3", 0.4291], ["Ge", "1a", 0, 0, 0], ["Te", "2c", 0, 0, 0.229], ["Te", "2d", "1/3", "2/3", 0.6437], ["Te", "2d", "1/3", "2/3", 0.9312], ["S", "1b", 0, 0, 0.5]], "relaxed_in": "r²SCAN+rVV10", "starting_structure": "a calculated one, made by putting other elements into a structure from the Materials Project or the Crystallography Open Database and relaxing it with the learned potential PET-OMat"}, "ground_state": {"method": "r²SCAN+rVV10", "program": "our DFT code", "energy_above_hull_meV_per_atom": 18, "magnetic_order": "none"}, "run_times": {"this_property": ["Our DFT code, r²SCAN+rVV10 single point with Bader charges (12 atoms, 144 k-points): 32 s on 4 vCPUs (AMD EPYC)."]}}